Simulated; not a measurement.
{"material": "amorphous Zr₀.₈Mg₀.₂O₁.₈ on 4H-SiC", "family": "amorphous insulators on GaN and silicon carbide", "design": {"channel": "4H-SiC", "host": "Zr", "guest": "Mg", "share": 0.2, "nitrogen": 0}, "what": "one periodic stack of amorphous Zr₀.₈Mg₀.₂O₁.₈ and 4H-SiC(0001), with two interfaces", "formula": "Mg7Zr28C120H24O75Si120", "method": "Quenched from the melt with the learned potential PET-MAD, and partly relaxed in r²SCAN with the channel's inner planes held. The barriers use this stack's line-up, HSE06 edges for the channel, and dielectric-dependent PBE0 edges for the vibrating glass. The channel is two mirrored halves, whose backs are capped with hydrogen and face each other across a gap.", "check_against_measurements": {"summary": "Barriers for holes were compared with 18 photoemission values from three groups, mostly of simple oxides on GaN. A change of insulator within one group's values was 0.63 eV off, against 1.03 eV for predicting no change, but among the metal oxides alone it was hardly better than predicting no change. Barriers for electrons failed the same check (1.6 eV off, no better than no change), and oxynitrides, the interface's own dipole and the other properties are unchecked.", "properties": {"barrier for holes": {"bar": "missed, with an error in a change of 0.63 eV, where 0.5 was allowed and predicting no change gives 1.03", "least_change_taken_as_resolved": "0.65 eV"}}, "failed": {"barrier for electrons": "an error in a change of 1.63 eV, against a bar of 0.50 and 1.60 for predicting no change"}}, "known_limit": "Against 12 measured cases on GaN and SiC, ten of this method's conduction edges were within about 0.8 eV, as often high as low. MgO's was about 3 eV too low, and that of an oxide of Al and Ti 1.5 eV too high. So a change in the barrier for electrons between insulators was no better than predicting none.", "caveats": ["By our own rule, a cell is partly crystallised if its cations' strongest Bragg peak is over half a perfect crystal's. Glassy ones have 0.15 to 0.4 of it, and some lie between.", "The hybrid's gaps of these glasses can miss those of real films by about 2 eV either way. Silica's is 9.9 eV against a measured 8.9 (Afanas'ev and Stesmans, 2000), and MgO's barriers on GaN are 2.3 eV for holes and 0.1 for electrons, against a measured 1.2 and 2.8 (Supardan and colleagues, 2019)."], "quench_ps": 13.8, "partly_crystallised": false, "strongest_bragg_peak_of_the_cations": 0.419, "barriers_ev": {"electrons": 0.318, "holes": 2.421}, "r2scan_gap_at_one_k_point_ev": 2.571, "largest_force_left_ev_angstrom": 0.096, "structure_from_learned_potential": {"lattice_angstrom": [[9.228, 5.328, 0.0], [-9.228, 5.328, 0.0], [0.0, 0.0, 44.044]], "sites_fractional": [["Si", 0.9995, 0.5026, 0.6236], ["Si", 0.166, 0.8364, 0.6229], ["Si", 0.9973, 0.0036, 0.6235], ["Si", 0.1692, 0.3378, 0.6228], ["Si", 0.3363, 0.6697, 0.6244], ["Si", 0.3342, 0.1679, 0.6211], ["Si", 0.5019, 0.5026, 0.6219], ["Si", 0.6687, 0.8349, 0.6213], ["Si", 0.4999, 0.9999, 0.6229], ["Si", 0.6662, 0.3339, 0.6221], ["Si", 0.8348, 0.6687, 0.6222], ["Si", 0.8321, 0.1674, 0.6228], ["C", 0.1681, 0.6692, 0.6097], ["C", 0.3338, 0.0003, 0.6083], ["C", 0.1668, 0.1688, 0.6086], ["C", 0.3352, 0.5042, 0.6083], ["C", 0.5001, 0.8344, 0.6084], ["C", 0.5002, 0.3348, 0.6077], ["C", 0.6684, 0.6681, 0.6078], ["C", 0.8329, 0.0024, 0.6077], ["C", 0.6653, 0.166, 0.6083], ["C", 0.8341, 0.5015, 0.6081], ["C", 0.0008, 0.837, 0.6086], ["C", 0.0002, 0.3356, 0.6089], ["Si", 0.1669, 0.6669, 0.5658], ["Si", 0.3334, 0.9998, 0.5651], ["Si", 0.1664, 0.167, 0.5654], ["Si", 0.3335, 0.501, 0.5654], ["Si", 0.4997, 0.8334, 0.5653], ["Si", 0.5, 0.3337, 0.5649], ["Si", 0.667, 0.6668, 0.565], ["Si", 0.8333, 0.0006, 0.5651], ["Si", 0.6663, 0.1661, 0.5653], ["Si", 0.8336, 0.5002, 0.5653], ["Si", 0.0002, 0.8341, 0.5655], ["Si", 0.9999, 0.3338, 0.5656], ["C", 0.1667, 0.5, 0.5509], ["C", 0.3333, 0.8333, 0.5509], ["C", 0.1667, 1.0, 0.5509], ["C", 0.3333, 0.3333, 0.5509], ["C", 0.5, 0.6667, 0.5509], ["C", 0.5, 0.1667, 0.5509], ["C", 0.6667, 0.5, 0.5509], ["C", 0.8333, 0.8333, 0.5509], ["C", 0.6667, 1.0, 0.5509], ["C", 0.8333, 0.3333, 0.5509], ["C", 0.0, 0.6667, 0.5509], ["C", 0.0, 0.1667, 0.5509], ["Si", 0.1667, 0.5, 0.5079], ["Si", 0.3333, 0.8333, 0.5079], ["Si", 0.1667, 1.0, 0.5079], ["Si", 0.3333, 0.3333, 0.5079], ["Si", 0.5, 0.6667, 0.5079], ["Si", 0.5, 0.1667, 0.5079], ["Si", 0.6667, 0.5, 0.5079], ["Si", 0.8333, 0.8333, 0.5079], ["Si", 0.6667, 1.0, 0.5079], ["Si", 0.8333, 0.3333, 0.5079], ["Si", 0.0, 0.6667, 0.5079], ["Si", 0.0, 0.1667, 0.5079], ["C", 0.1667, 0.6667, 0.4935], ["C", 0.3333, 0.0, 0.4935], ["C", 0.1667, 0.1667, 0.4935], ["C", 0.3333, 0.5, 0.4935], ["C", 0.5, 0.8333, 0.4935], ["C", 0.5, 0.3333, 0.4935], ["C", 0.6667, 0.6667, 0.4935], ["C", 0.8333, 0.0, 0.4935], ["C", 0.6667, 0.1667, 0.4935], ["C", 0.8333, 0.5, 0.4935], ["C", 0.0, 0.8333, 0.4935], ["C", 0.0, 0.3333, 0.4935], ["Si", 0.1667, 0.6667, 0.4507], ["Si", 0.3333, 0.0, 0.4507], ["Si", 0.1667, 0.1667, 0.4507], ["Si", 0.3333, 0.5, 0.4507], ["Si", 0.5, 0.8333, 0.4507], ["Si", 0.5, 0.3333, 0.4507], ["Si", 0.6667, 0.6667, 0.4507], ["Si", 0.8333, 0.0, 0.4507], ["Si", 0.6667, 0.1667, 0.4507], ["Si", 0.8333, 0.5, 0.4507], ["Si", 0.0, 0.8333, 0.4507], ["Si", 0.0, 0.3333, 0.4507], ["C", 1.0, 0.5, 0.4365], ["C", 0.1667, 0.8333, 0.4365], ["C", 0.0, 0.0, 0.4365], ["C", 0.1667, 0.3333, 0.4365], ["C", 0.3333, 0.6667, 0.4365], ["C", 0.3333, 0.1667, 0.4365], ["C", 0.5, 0.5, 0.4365], ["C", 0.6667, 0.8333, 0.4365], ["C", 0.5, 1.0, 0.4365], ["C", 0.6667, 0.3333, 0.4365], ["C", 0.8333, 0.6667, 0.4365], ["C", 0.8333, 0.1667, 0.4365], ["Si", 1.0, 0.5, 0.3935], ["Si", 0.1667, 0.8333, 0.3935], ["Si", 0.0, 0.0, 0.3935], ["Si", 0.1667, 0.3333, 0.3935], ["Si", 0.3333, 0.6667, 0.3935], ["Si", 0.3333, 0.1667, 0.3935], ["Si", 0.5, 0.5, 0.3935], ["Si", 0.6667, 0.8333, 0.3935], ["Si", 0.5, 1.0, 0.3935], ["Si", 0.6667, 0.3333, 0.3935], ["Si", 0.8333, 0.6667, 0.3935], ["Si", 0.8333, 0.1667, 0.3935], ["C", 0.1667, 0.6667, 0.3792], ["C", 0.3333, 0.0, 0.3792], ["C", 0.1667, 0.1667, 0.3792], ["C", 0.3333, 0.5, 0.3792], ["C", 0.5, 0.8333, 0.3792], ["C", 0.5, 0.3333, 0.3792], ["C", 0.6667, 0.6667, 0.3792], ["C", 0.8333, 0.0, 0.3792], ["C", 0.6667, 0.1667, 0.3792], ["C", 0.8333, 0.5, 0.3792], ["C", 0.0, 0.8333, 0.3792], ["C", 0.0, 0.3333, 0.3792], ["H", 0.1667, 0.6667, 0.3549], ["H", 0.3333, 0.0, 0.3549], ["H", 0.1667, 0.1667, 0.3549], ["H", 0.3333, 0.5, 0.3549], ["H", 0.5, 0.8333, 0.3549], ["H", 0.5, 0.3333, 0.3549], ["H", 0.6667, 0.6667, 0.3549], ["H", 0.8333, 0.0, 0.3549], ["H", 0.6667, 0.1667, 0.3549], ["H", 0.8333, 0.5, 0.3549], ["H", 0.0, 0.8333, 0.3549], ["H", 0.0, 0.3333, 0.3549], ["Si", 0.0039, 0.504, 0.0014], ["Si", 0.1703, 0.8386, 0.9997], ["Si", 0.0029, 0.0037, 0.998], ["Si", 0.1675, 0.3325, 0.0011], ["Si", 0.3325, 0.6693, 0.9996], ["Si", 0.3349, 0.1715, 0.9995], ["Si", 0.5029, 0.5088, 0.0019], ["Si", 0.669, 0.8434, 0.9981], ["Si", 0.4983, 0.0036, 0.0001], ["Si", 0.6683, 0.3409, 0.9989], ["Si", 0.8366, 0.6746, 0.9987], ["Si", 0.8329, 0.1714, 1.0], ["C", 0.1687, 0.6712, 0.0142], ["C", 0.3339, 0.0044, 0.0142], ["C", 0.1684, 0.1682, 0.0144], ["C", 0.3328, 0.5037, 0.0147], ["C", 0.4993, 0.8361, 0.0134], ["C", 0.5023, 0.3388, 0.0136], ["C", 0.6707, 0.6759, 0.0138], ["C", 0.8356, 0.0058, 0.0134], ["C", 0.6659, 0.1718, 0.0136], ["C", 0.8352, 0.5047, 0.0135], ["C", 0.0032, 0.8369, 0.0136], ["C", 0.0008, 0.3354, 0.0142], ["Si", 0.1671, 0.6677, 0.0573], ["Si", 0.333, 0.0006, 0.0571], ["Si", 0.1667, 0.1663, 0.057], ["Si", 0.3332, 0.5009, 0.0574], ["Si", 0.5, 0.8335, 0.0567], ["Si", 0.5005, 0.3339, 0.057], ["Si", 0.668, 0.6692, 0.0568], ["Si", 0.8337, 0.0008, 0.0565], ["Si", 0.6664, 0.1676, 0.0569], ["Si", 0.8334, 0.5009, 0.0569], ["Si", 0.0005, 0.834, 0.0566], ["Si", 0.9998, 0.3331, 0.0573], ["C", 0.1667, 0.5, 0.0713], ["C", 0.3333, 0.8333, 0.0713], ["C", 0.1667, 1.0, 0.0713], ["C", 0.3333, 0.3333, 0.0713], ["C", 0.5, 0.6667, 0.0713], ["C", 0.5, 0.1667, 0.0713], ["C", 0.6667, 0.5, 0.0713], ["C", 0.8333, 0.8333, 0.0713], ["C", 0.6667, 1.0, 0.0713], ["C", 0.8333, 0.3333, 0.0713], ["C", 0.0, 0.6667, 0.0713], ["C", 0.0, 0.1667, 0.0713], ["Si", 0.1667, 0.5, 0.1143], ["Si", 0.3333, 0.8333, 0.1143], ["Si", 0.1667, 1.0, 0.1143], ["Si", 0.3333, 0.3333, 0.1143], ["Si", 0.5, 0.6667, 0.1143], ["Si", 0.5, 0.1667, 0.1143], ["Si", 0.6667, 0.5, 0.1143], ["Si", 0.8333, 0.8333, 0.1143], ["Si", 0.6667, 1.0, 0.1143], ["Si", 0.8333, 0.3333, 0.1143], ["Si", 0.0, 0.6667, 0.1143], ["Si", 0.0, 0.1667, 0.1143], ["C", 0.1667, 0.6667, 0.1287], ["C", 0.3333, 0.0, 0.1287], ["C", 0.1667, 0.1667, 0.1287], ["C", 0.3333, 0.5, 0.1287], ["C", 0.5, 0.8333, 0.1287], ["C", 0.5, 0.3333, 0.1287], ["C", 0.6667, 0.6667, 0.1287], ["C", 0.8333, 0.0, 0.1287], ["C", 0.6667, 0.1667, 0.1287], ["C", 0.8333, 0.5, 0.1287], ["C", 0.0, 0.8333, 0.1287], ["C", 0.0, 0.3333, 0.1287], ["Si", 0.1667, 0.6667, 0.1715], ["Si", 0.3333, 0.0, 0.1715], ["Si", 0.1667, 0.1667, 0.1715], ["Si", 0.3333, 0.5, 0.1715], ["Si", 0.5, 0.8333, 0.1715], ["Si", 0.5, 0.3333, 0.1715], ["Si", 0.6667, 0.6667, 0.1715], ["Si", 0.8333, 0.0, 0.1715], ["Si", 0.6667, 0.1667, 0.1715], ["Si", 0.8333, 0.5, 0.1715], ["Si", 0.0, 0.8333, 0.1715], ["Si", 0.0, 0.3333, 0.1715], ["C", 1.0, 0.5, 0.1857], ["C", 0.1667, 0.8333, 0.1857], ["C", 0.0, 0.0, 0.1857], ["C", 0.1667, 0.3333, 0.1857], ["C", 0.3333, 0.6667, 0.1857], ["C", 0.3333, 0.1667, 0.1857], ["C", 0.5, 0.5, 0.1857], ["C", 0.6667, 0.8333, 0.1857], ["C", 0.5, 1.0, 0.1857], ["C", 0.6667, 0.3333, 0.1857], ["C", 0.8333, 0.6667, 0.1857], ["C", 0.8333, 0.1667, 0.1857], ["Si", 1.0, 0.5, 0.2287], ["Si", 0.1667, 0.8333, 0.2287], ["Si", 0.0, 0.0, 0.2287], ["Si", 0.1667, 0.3333, 0.2287], ["Si", 0.3333, 0.6667, 0.2287], ["Si", 0.3333, 0.1667, 0.2287], ["Si", 0.5, 0.5, 0.2287], ["Si", 0.6667, 0.8333, 0.2287], ["Si", 0.5, 1.0, 0.2287], ["Si", 0.6667, 0.3333, 0.2287], ["Si", 0.8333, 0.6667, 0.2287], ["Si", 0.8333, 0.1667, 0.2287], ["C", 0.1667, 0.6667, 0.243], ["C", 0.3333, 0.0, 0.243], ["C", 0.1667, 0.1667, 0.243], ["C", 0.3333, 0.5, 0.243], ["C", 0.5, 0.8333, 0.243], ["C", 0.5, 0.3333, 0.243], ["C", 0.6667, 0.6667, 0.243], ["C", 0.8333, 0.0, 0.243], ["C", 0.6667, 0.1667, 0.243], ["C", 0.8333, 0.5, 0.243], ["C", 0.0, 0.8333, 0.243], ["C", 0.0, 0.3333, 0.243], ["H", 0.1667, 0.6667, 0.2673], ["H", 0.3333, 0.0, 0.2673], ["H", 0.1667, 0.1667, 0.2673], ["H", 0.3333, 0.5, 0.2673], ["H", 0.5, 0.8333, 0.2673], ["H", 0.5, 0.3333, 0.2673], ["H", 0.6667, 0.6667, 0.2673], ["H", 0.8333, 0.0, 0.2673], ["H", 0.6667, 0.1667, 0.2673], ["H", 0.8333, 0.5, 0.2673], ["H", 0.0, 0.8333, 0.2673], ["H", 0.0, 0.3333, 0.2673], ["O", 0.1971, 0.9621, 0.7787], ["O", 0.9381, 0.555, 0.9107], ["Zr", 0.0322, 0.8063, 0.8083], ["Zr", 0.8128, 0.3398, 0.6903], ["O", 0.2781, 0.7629, 0.8953], ["Zr", 0.6761, 0.6192, 0.8033], ["O", 0.177, 0.3311, 0.9639], ["Zr", 0.9878, 0.4707, 0.813], ["O", 0.8666, 0.8039, 0.7859], ["O", 0.0303, 0.3122, 0.795], ["O", 0.5373, 0.1833, 0.7763], ["Zr", 0.4382, 0.5298, 0.7487], ["O", 0.0815, 0.6673, 0.7859], ["O", 0.669, 0.3289, 0.6587], ["O", 0.8316, 0.5171, 0.7094], ["O", 0.8199, 0.1843, 0.9623], ["O", 0.1821, 0.3505, 0.6598], ["O", 0.516, 0.0697, 0.8434], ["O", 0.7755, 0.2057, 0.9058], ["Zr", 0.4218, 0.7216, 0.8019], ["O", 0.0334, 0.5629, 0.8551], ["O", 0.749, 0.0483, 0.7771], ["O", 0.4925, 0.0531, 0.9072], ["O", 0.7458, 0.9246, 0.8353], ["O", 0.5689, 0.7096, 0.7191], ["Mg", 0.6741, 0.6083, 0.6901], ["O", 0.1767, 0.501, 0.9108], ["Zr", 0.1807, 0.0984, 0.745], ["Zr", 0.2358, 0.5843, 0.8662], ["Zr", 0.4558, 0.3775, 0.8697], ["O", 0.6132, 0.4913, 0.7694], ["O", 0.9697, 0.0421, 0.7431], ["O", 0.8387, 0.6714, 0.6593], ["Mg", 0.5776, 0.329, 0.742], ["O", 0.978, 0.3131, 0.7068], ["O", 0.2909, 0.4218, 0.8587], ["O", 0.3045, 0.1705, 0.8916], ["Zr", 0.3335, 0.0089, 0.6892], ["Zr", 0.7741, 0.8588, 0.7451], ["O", 0.208, 0.5419, 0.8187], ["O", 0.7812, 0.6887, 0.9027], ["O", 0.1874, 0.8381, 0.9617], ["Zr", 0.1448, 0.6761, 0.9297], ["O", 0.6669, 0.2214, 0.7232], ["Zr", 0.5967, 0.057, 0.7526], ["Mg", 0.6571, 0.5559, 0.9363], ["O", 0.7231, 0.9877, 0.7152], ["O", 0.5249, 0.4457, 0.716], ["Zr", 0.3207, 0.4834, 0.9386], ["O", 0.1655, 0.8463, 0.661], ["Zr", 0.8685, 0.1192, 0.8153], ["Zr", 0.3959, 0.0834, 0.8117], ["Zr", 0.1067, 0.0166, 0.8697], ["O", 0.4184, 0.9017, 0.7843], ["Zr", 0.8424, 0.3648, 0.9353], ["Zr", 0.5286, 0.8285, 0.6891], ["Zr", 0.2326, 0.7744, 0.75], ["O", 0.6615, 0.3874, 0.877], ["Zr", 0.7378, 0.8249, 0.8736], ["O", 0.4262, 0.9138, 0.7207], ["Mg", 0.1583, 0.4978, 0.6896], ["O", 0.6808, 0.3589, 0.9603], ["O", 0.2969, 0.4652, 0.7143], ["O", 0.844, 0.5676, 0.8189], ["O", 0.4874, 0.987, 0.6612], ["O", 0.1542, 0.1713, 0.7041], ["O", 0.9346, 0.8038, 0.8513], ["O", 0.6679, 0.8686, 0.9612], ["O", 0.2764, 0.2906, 0.7686], ["O", 0.833, 0.6782, 0.9617], ["O", 0.3421, 0.1696, 0.9623], ["Mg", 0.6796, 0.2154, 0.8674], ["O", 0.6094, 0.8792, 0.8973], ["O", 0.4676, 0.48, 0.9091], ["O", 0.0071, 0.0004, 0.962], ["O", 0.1332, 0.649, 0.7149], ["O", 0.999, 0.5082, 0.6613], ["O", 0.1226, 0.897, 0.9085], ["O", 0.8485, 0.7701, 0.7157], ["O", 0.0131, 0.5026, 0.9636], ["O", 0.4937, 0.0056, 0.9626], ["O", 0.4319, 0.5277, 0.8019], ["O", 0.4197, 0.7482, 0.8476], ["O", 0.1586, 0.8991, 0.7198], ["Zr", 0.3206, 0.0417, 0.9278], ["Zr", 0.3478, 0.3377, 0.6886], ["O", 0.2025, 0.9446, 0.8374], ["O", 0.6638, 0.8305, 0.6586], ["O", 0.6346, 0.5982, 0.8507], ["O", 0.3815, 0.2592, 0.8285], ["O", 0.8296, 0.1701, 0.6601], ["Zr", 0.6477, 0.0141, 0.9329], ["Mg", 0.4565, 0.9115, 0.874], ["Mg", 0.9342, 0.8533, 0.9316], ["O", 0.0661, 0.1342, 0.8327], ["O", 0.5012, 0.5202, 0.965], ["O", 0.3402, 0.165, 0.6588], ["O", 0.9825, 0.0114, 0.6599], ["O", 0.5053, 0.4997, 0.659], ["Zr", 0.9463, 0.1194, 0.6948], ["O", 0.6038, 0.7474, 0.7776], ["O", 0.3785, 0.1694, 0.7195], ["O", 0.347, 0.6781, 0.6625], ["Zr", 0.8418, 0.5883, 0.8695], ["Zr", 0.9891, 0.7094, 0.6947], ["Zr", 0.2311, 0.3411, 0.8121], ["O", 0.8327, 0.2718, 0.8345], ["O", 0.3167, 0.6555, 0.9612], ["O", 0.9248, 0.9798, 0.8926], ["O", 0.3181, 0.6424, 0.7608]]}, "structure_after_r2scan": {"lattice_angstrom": [[9.228, 5.328, 0.0], [-9.228, 5.328, 0.0], [0.0, 0.0, 44.044]], "sites_fractional": [["Si", 0.9977, 0.4988, 0.6235], ["Si", 0.1641, 0.8324, 0.6225], ["Si", 0.9961, 0.0005, 0.6232], ["Si", 0.1682, 0.3344, 0.6226], ["Si", 0.3347, 0.6659, 0.624], ["Si", 0.3328, 0.1641, 0.6211], ["Si", 0.5006, 0.4988, 0.6221], ["Si", 0.6674, 0.8324, 0.6212], ["Si", 0.4988, 0.9966, 0.6228], ["Si", 0.6651, 0.3308, 0.622], ["Si", 0.8332, 0.6655, 0.6221], ["Si", 0.831, 0.1641, 0.6227], ["C", 0.1665, 0.6657, 0.6096], ["C", 0.3325, 0.9971, 0.6083], ["C", 0.1659, 0.1659, 0.6085], ["C", 0.3343, 0.501, 0.6083], ["C", 0.499, 0.8317, 0.6083], ["C", 0.4991, 0.3317, 0.6078], ["C", 0.6669, 0.6654, 0.608], ["C", 0.8318, 0.9997, 0.6076], ["C", 0.6644, 0.1634, 0.6083], ["C", 0.8327, 0.4986, 0.6081], ["C", 0.9994, 0.8342, 0.6086], ["C", 0.9993, 0.3327, 0.609], ["Si", 0.1666, 0.6662, 0.5658], ["Si", 0.3332, 0.9992, 0.5651], ["Si", 0.1663, 0.1664, 0.5654], ["Si", 0.3335, 0.5005, 0.5654], ["Si", 0.4995, 0.8329, 0.5653], ["Si", 0.4998, 0.3331, 0.565], ["Si", 0.6667, 0.6662, 0.5651], ["Si", 0.8331, 0.0001, 0.565], ["Si", 0.6661, 0.1656, 0.5653], ["Si", 0.8334, 0.4996, 0.5653], ["Si", 0.9999, 0.8336, 0.5654], ["Si", 0.9998, 0.3332, 0.5656], ["C", 0.1667, 0.5, 0.5509], ["C", 0.3333, 0.8333, 0.5509], ["C", 0.1667, 1.0, 0.5509], ["C", 0.3333, 0.3333, 0.5509], ["C", 0.5, 0.6667, 0.5509], ["C", 0.5, 0.1667, 0.5509], ["C", 0.6667, 0.5, 0.5509], ["C", 0.8333, 0.8333, 0.5509], ["C", 0.6667, 1.0, 0.5509], ["C", 0.8333, 0.3333, 0.5509], ["C", 0.0, 0.6667, 0.5509], ["C", 0.0, 0.1667, 0.5509], ["Si", 0.1667, 0.5, 0.5079], ["Si", 0.3333, 0.8333, 0.5079], ["Si", 0.1667, 1.0, 0.5079], ["Si", 0.3333, 0.3333, 0.5079], ["Si", 0.5, 0.6667, 0.5079], ["Si", 0.5, 0.1667, 0.5079], ["Si", 0.6667, 0.5, 0.5079], ["Si", 0.8333, 0.8333, 0.5079], ["Si", 0.6667, 1.0, 0.5079], ["Si", 0.8333, 0.3333, 0.5079], ["Si", 0.0, 0.6667, 0.5079], ["Si", 0.0, 0.1667, 0.5079], ["C", 0.1667, 0.6667, 0.4935], ["C", 0.3333, 0.0, 0.4935], ["C", 0.1667, 0.1667, 0.4935], ["C", 0.3333, 0.5, 0.4935], ["C", 0.5, 0.8333, 0.4935], ["C", 0.5, 0.3333, 0.4935], ["C", 0.6667, 0.6667, 0.4935], ["C", 0.8333, 0.0, 0.4935], ["C", 0.6667, 0.1667, 0.4935], ["C", 0.8333, 0.5, 0.4935], ["C", 0.0, 0.8333, 0.4935], ["C", 0.0, 0.3333, 0.4935], ["Si", 0.1667, 0.6667, 0.4507], ["Si", 0.3333, 0.0, 0.4507], ["Si", 0.1667, 0.1667, 0.4507], ["Si", 0.3333, 0.5, 0.4507], ["Si", 0.5, 0.8333, 0.4507], ["Si", 0.5, 0.3333, 0.4507], ["Si", 0.6667, 0.6667, 0.4507], ["Si", 0.8333, 0.0, 0.4507], ["Si", 0.6667, 0.1667, 0.4507], ["Si", 0.8333, 0.5, 0.4507], ["Si", 0.0, 0.8333, 0.4507], ["Si", 0.0, 0.3333, 0.4507], ["C", 1.0, 0.5, 0.4365], ["C", 0.1667, 0.8333, 0.4365], ["C", 0.0, 0.0, 0.4365], ["C", 0.1667, 0.3333, 0.4365], ["C", 0.3333, 0.6667, 0.4365], ["C", 0.3333, 0.1667, 0.4365], ["C", 0.5, 0.5, 0.4365], ["C", 0.6667, 0.8333, 0.4365], ["C", 0.5, 1.0, 0.4365], ["C", 0.6667, 0.3333, 0.4365], ["C", 0.8333, 0.6667, 0.4365], ["C", 0.8333, 0.1667, 0.4365], ["Si", 1.0, 0.5, 0.3935], ["Si", 0.1667, 0.8333, 0.3935], ["Si", 0.0, 0.0, 0.3935], ["Si", 0.1667, 0.3333, 0.3935], ["Si", 0.3333, 0.6667, 0.3935], ["Si", 0.3333, 0.1667, 0.3935], ["Si", 0.5, 0.5, 0.3935], ["Si", 0.6667, 0.8333, 0.3935], ["Si", 0.5, 1.0, 0.3935], ["Si", 0.6667, 0.3333, 0.3935], ["Si", 0.8333, 0.6667, 0.3935], ["Si", 0.8333, 0.1667, 0.3935], ["C", 0.1667, 0.6667, 0.3792], ["C", 0.3333, 0.0, 0.3792], ["C", 0.1667, 0.1667, 0.3792], ["C", 0.3333, 0.5, 0.3792], ["C", 0.5, 0.8333, 0.3792], ["C", 0.5, 0.3333, 0.3792], ["C", 0.6667, 0.6667, 0.3792], ["C", 0.8333, 0.0, 0.3792], ["C", 0.6667, 0.1667, 0.3792], ["C", 0.8333, 0.5, 0.3792], ["C", 0.0, 0.8333, 0.3792], ["C", 0.0, 0.3333, 0.3792], ["H", 0.1667, 0.6667, 0.3549], ["H", 0.3333, 0.0, 0.3549], ["H", 0.1667, 0.1667, 0.3549], ["H", 0.3333, 0.5, 0.3549], ["H", 0.5, 0.8333, 0.3549], ["H", 0.5, 0.3333, 0.3549], ["H", 0.6667, 0.6667, 0.3549], ["H", 0.8333, 0.0, 0.3549], ["H", 0.6667, 0.1667, 0.3549], ["H", 0.8333, 0.5, 0.3549], ["H", 0.0, 0.8333, 0.3549], ["H", 0.0, 0.3333, 0.3549], ["Si", 0.0026, 0.5013, 0.0013], ["Si", 0.1697, 0.8354, 0.9998], ["Si", 0.0022, 0.0005, 0.9977], ["Si", 0.1666, 0.3299, 0.0012], ["Si", 0.3316, 0.6666, 0.9993], ["Si", 0.3343, 0.1687, 0.9995], ["Si", 0.5016, 0.5058, 0.0018], ["Si", 0.6679, 0.8396, 0.9983], ["Si", 0.4982, 0.0015, 0.0004], ["Si", 0.6682, 0.3382, 0.999], ["Si", 0.8354, 0.6713, 0.9988], ["Si", 0.832, 0.1676, 0.0002], ["C", 0.1679, 0.6684, 0.0141], ["C", 0.3334, 0.002, 0.0143], ["C", 0.1676, 0.1656, 0.0142], ["C", 0.3321, 0.5013, 0.0146], ["C", 0.4986, 0.8336, 0.0134], ["C", 0.5018, 0.3365, 0.0135], ["C", 0.6695, 0.6728, 0.0138], ["C", 0.8352, 0.0027, 0.0133], ["C", 0.6658, 0.1697, 0.0137], ["C", 0.8347, 0.5025, 0.0136], ["C", 0.0026, 0.8344, 0.0135], ["C", 0.0, 0.3331, 0.0142], ["Si", 0.167, 0.6671, 0.0572], ["Si", 0.3328, 0.0001, 0.0571], ["Si", 0.1665, 0.1657, 0.0569], ["Si", 0.333, 0.5005, 0.0573], ["Si", 0.4996, 0.8328, 0.0567], ["Si", 0.5004, 0.3334, 0.0569], ["Si", 0.6677, 0.6686, 0.0568], ["Si", 0.8338, 0.0002, 0.0565], ["Si", 0.6664, 0.1673, 0.0569], ["Si", 0.8333, 0.5004, 0.0568], ["Si", 0.0005, 0.8334, 0.0565], ["Si", 0.9997, 0.3326, 0.0572], ["C", 0.1667, 0.5, 0.0713], ["C", 0.3333, 0.8333, 0.0713], ["C", 0.1667, 1.0, 0.0713], ["C", 0.3333, 0.3333, 0.0713], ["C", 0.5, 0.6667, 0.0713], ["C", 0.5, 0.1667, 0.0713], ["C", 0.6667, 0.5, 0.0713], ["C", 0.8333, 0.8333, 0.0713], ["C", 0.6667, 1.0, 0.0713], ["C", 0.8333, 0.3333, 0.0713], ["C", 0.0, 0.6667, 0.0713], ["C", 0.0, 0.1667, 0.0713], ["Si", 0.1667, 0.5, 0.1143], ["Si", 0.3333, 0.8333, 0.1143], ["Si", 0.1667, 1.0, 0.1143], ["Si", 0.3333, 0.3333, 0.1143], ["Si", 0.5, 0.6667, 0.1143], ["Si", 0.5, 0.1667, 0.1143], ["Si", 0.6667, 0.5, 0.1143], ["Si", 0.8333, 0.8333, 0.1143], ["Si", 0.6667, 1.0, 0.1143], ["Si", 0.8333, 0.3333, 0.1143], ["Si", 0.0, 0.6667, 0.1143], ["Si", 0.0, 0.1667, 0.1143], ["C", 0.1667, 0.6667, 0.1287], ["C", 0.3333, 0.0, 0.1287], ["C", 0.1667, 0.1667, 0.1287], ["C", 0.3333, 0.5, 0.1287], ["C", 0.5, 0.8333, 0.1287], ["C", 0.5, 0.3333, 0.1287], ["C", 0.6667, 0.6667, 0.1287], ["C", 0.8333, 0.0, 0.1287], ["C", 0.6667, 0.1667, 0.1287], ["C", 0.8333, 0.5, 0.1287], ["C", 0.0, 0.8333, 0.1287], ["C", 0.0, 0.3333, 0.1287], ["Si", 0.1667, 0.6667, 0.1715], ["Si", 0.3333, 0.0, 0.1715], ["Si", 0.1667, 0.1667, 0.1715], ["Si", 0.3333, 0.5, 0.1715], ["Si", 0.5, 0.8333, 0.1715], ["Si", 0.5, 0.3333, 0.1715], ["Si", 0.6667, 0.6667, 0.1715], ["Si", 0.8333, 0.0, 0.1715], ["Si", 0.6667, 0.1667, 0.1715], ["Si", 0.8333, 0.5, 0.1715], ["Si", 0.0, 0.8333, 0.1715], ["Si", 0.0, 0.3333, 0.1715], ["C", 1.0, 0.5, 0.1857], ["C", 0.1667, 0.8333, 0.1857], ["C", 0.0, 0.0, 0.1857], ["C", 0.1667, 0.3333, 0.1857], ["C", 0.3333, 0.6667, 0.1857], ["C", 0.3333, 0.1667, 0.1857], ["C", 0.5, 0.5, 0.1857], ["C", 0.6667, 0.8333, 0.1857], ["C", 0.5, 1.0, 0.1857], ["C", 0.6667, 0.3333, 0.1857], ["C", 0.8333, 0.6667, 0.1857], ["C", 0.8333, 0.1667, 0.1857], ["Si", 1.0, 0.5, 0.2287], ["Si", 0.1667, 0.8333, 0.2287], ["Si", 0.0, 0.0, 0.2287], ["Si", 0.1667, 0.3333, 0.2287], ["Si", 0.3333, 0.6667, 0.2287], ["Si", 0.3333, 0.1667, 0.2287], ["Si", 0.5, 0.5, 0.2287], ["Si", 0.6667, 0.8333, 0.2287], ["Si", 0.5, 1.0, 0.2287], ["Si", 0.6667, 0.3333, 0.2287], ["Si", 0.8333, 0.6667, 0.2287], ["Si", 0.8333, 0.1667, 0.2287], ["C", 0.1667, 0.6667, 0.243], ["C", 0.3333, 0.0, 0.243], ["C", 0.1667, 0.1667, 0.243], ["C", 0.3333, 0.5, 0.243], ["C", 0.5, 0.8333, 0.243], ["C", 0.5, 0.3333, 0.243], ["C", 0.6667, 0.6667, 0.243], ["C", 0.8333, 0.0, 0.243], ["C", 0.6667, 0.1667, 0.243], ["C", 0.8333, 0.5, 0.243], ["C", 0.0, 0.8333, 0.243], ["C", 0.0, 0.3333, 0.243], ["H", 0.1667, 0.6667, 0.2673], ["H", 0.3333, 0.0, 0.2673], ["H", 0.1667, 0.1667, 0.2673], ["H", 0.3333, 0.5, 0.2673], ["H", 0.5, 0.8333, 0.2673], ["H", 0.5, 0.3333, 0.2673], ["H", 0.6667, 0.6667, 0.2673], ["H", 0.8333, 0.0, 0.2673], ["H", 0.6667, 0.1667, 0.2673], ["H", 0.8333, 0.5, 0.2673], ["H", 0.0, 0.8333, 0.2673], ["H", 0.0, 0.3333, 0.2673], ["O", 0.1896, 0.9425, 0.7785], ["O", 0.9323, 0.5403, 0.9102], ["Zr", 0.023, 0.7868, 0.8081], ["Zr", 0.8071, 0.3273, 0.6901], ["O", 0.2681, 0.7415, 0.8941], ["Zr", 0.668, 0.6004, 0.8033], ["O", 0.1736, 0.3271, 0.964], ["Zr", 0.9816, 0.452, 0.8123], ["O", 0.859, 0.786, 0.7857], ["O", 0.0252, 0.292, 0.7954], ["O", 0.5283, 0.163, 0.7764], ["Zr", 0.4327, 0.5164, 0.7488], ["O", 0.0741, 0.649, 0.7854], ["O", 0.6668, 0.3244, 0.6588], ["O", 0.8238, 0.5063, 0.7082], ["O", 0.8176, 0.1759, 0.9624], ["O", 0.1803, 0.3442, 0.6597], ["O", 0.5086, 0.0492, 0.8434], ["O", 0.7663, 0.1916, 0.9058], ["Zr", 0.4156, 0.7043, 0.8021], ["O", 0.0227, 0.5397, 0.8545], ["O", 0.7421, 0.0291, 0.777], ["O", 0.4798, 0.0296, 0.9075], ["O", 0.7386, 0.9038, 0.8352], ["O", 0.5661, 0.6953, 0.7188], ["Mg", 0.6739, 0.5838, 0.6909], ["O", 0.1689, 0.4858, 0.9109], ["Zr", 0.174, 0.0809, 0.7445], ["Zr", 0.2262, 0.5634, 0.8662], ["Zr", 0.4475, 0.358, 0.8703], ["O", 0.6061, 0.4724, 0.7695], ["O", 0.9634, 0.0256, 0.7427], ["O", 0.8367, 0.6657, 0.6592], ["Mg", 0.5616, 0.3061, 0.7427], ["O", 0.9732, 0.3017, 0.7069], ["O", 0.2835, 0.402, 0.8583], ["O", 0.2962, 0.1517, 0.8916], ["Zr", 0.3302, 0.9978, 0.6885], ["Zr", 0.7685, 0.8422, 0.7451], ["O", 0.2012, 0.5245, 0.8185], ["O", 0.7729, 0.6698, 0.9026], ["O", 0.1872, 0.8325, 0.9617], ["Zr", 0.1382, 0.6677, 0.9294], ["O", 0.6645, 0.2102, 0.724], ["Zr", 0.5919, 0.0408, 0.7522], ["Mg", 0.654, 0.5415, 0.9371], ["O", 0.7168, 0.9741, 0.7156], ["O", 0.5167, 0.4286, 0.7163], ["Zr", 0.3181, 0.4766, 0.9387], ["O", 0.1627, 0.8383, 0.6607], ["Zr", 0.8629, 0.0988, 0.8152], ["Zr", 0.388, 0.0631, 0.8118], ["Zr", 0.1002, 0.9961, 0.8698], ["O", 0.4123, 0.8841, 0.7844], ["Zr", 0.8409, 0.352, 0.9355], ["Zr", 0.524, 0.8138, 0.689], ["Zr", 0.2263, 0.7591, 0.7502], ["O", 0.6532, 0.3682, 0.8758], ["Zr", 0.7282, 0.8043, 0.8738], ["O", 0.4209, 0.8992, 0.7205], ["Mg", 0.1527, 0.4867, 0.6895], ["O", 0.6823, 0.3551, 0.9602], ["O", 0.2921, 0.4553, 0.7142], ["O", 0.8375, 0.5513, 0.8185], ["O", 0.485, 0.9806, 0.6611], ["O", 0.1495, 0.1625, 0.7046], ["O", 0.9286, 0.7845, 0.8514], ["O", 0.6654, 0.8606, 0.9613], ["O", 0.2702, 0.2721, 0.7686], ["O", 0.8308, 0.6721, 0.9618], ["O", 0.3423, 0.166, 0.9623], ["Mg", 0.6748, 0.1984, 0.8665], ["O", 0.605, 0.8649, 0.8975], ["O", 0.4606, 0.4631, 0.909], ["O", 0.0063, 0.9941, 0.9617], ["O", 0.1266, 0.6347, 0.7151], ["O", 0.9952, 0.5009, 0.6613], ["O", 0.118, 0.8771, 0.9091], ["O", 0.8456, 0.756, 0.716], ["O", 0.0096, 0.4985, 0.9634], ["O", 0.494, 0.0034, 0.963], ["O", 0.4247, 0.5099, 0.8016], ["O", 0.4134, 0.7264, 0.8478], ["O", 0.1545, 0.8861, 0.7193], ["Zr", 0.3156, 0.0303, 0.929], ["Zr", 0.3421, 0.3284, 0.6882], ["O", 0.195, 0.924, 0.8373], ["O", 0.6622, 0.8295, 0.6584], ["O", 0.6283, 0.5805, 0.8506], ["O", 0.3752, 0.2399, 0.8286], ["O", 0.8268, 0.1639, 0.6601], ["Zr", 0.6414, 0.0021, 0.9331], ["Mg", 0.4489, 0.891, 0.8741], ["Mg", 0.9291, 0.8432, 0.9319], ["O", 0.0604, 0.1126, 0.8326], ["O", 0.4991, 0.516, 0.9649], ["O", 0.3364, 0.1573, 0.6589], ["O", 0.9812, 0.0064, 0.6598], ["O", 0.5024, 0.4919, 0.6593], ["Zr", 0.9405, 0.1073, 0.6949], ["O", 0.5961, 0.7284, 0.7774], ["O", 0.3723, 0.1536, 0.7195], ["O", 0.3442, 0.6713, 0.6621], ["Zr", 0.8331, 0.5694, 0.8693], ["Zr", 0.9864, 0.6988, 0.6941], ["Zr", 0.2259, 0.322, 0.8121], ["O", 0.8244, 0.2503, 0.8335], ["O", 0.3146, 0.6506, 0.9609], ["O", 0.9183, 0.9588, 0.8925], ["O", 0.3128, 0.628, 0.7607]]}, "definitions": "The barrier for holes is the channel's valence edge less the insulator's, and that for electrons is the insulator's conduction edge less the channel's. By our own rule, the glass's valence edge passes over one filled level for every 20 anions, which in oxides usually puts it 0.2 to 0.7 eV under the highest, and with nitrogen can put it further. Its conduction edge passes over up to as many empty levels that are spread over fewer than ten atoms.", "run_times": ["r²SCAN and HSE06 on the channel's crystal (8 atoms): 8 s on 16 vCPUs (Intel Xeon).", "melt, quench and vibrations of the glass with PET-MAD, 6 runs (98 atoms): 1,348 to 2,539 s each on 4 vCPUs (AMD EPYC).", "r²SCAN relaxation of the glass in the DFT code, 6 runs (98 atoms): 128 to 372 s each on 16 vCPUs (AMD EPYC, Intel Xeon).", "levels of the glass in the DFT code, once with HSE06 and twice with dielectric-dependent PBE0, 6 runs (98 atoms): 221 to 658 s each on 16 vCPUs (AMD EPYC, Intel Xeon).", "melt and quench of the insulator on the channel with PET-MAD, 10 runs (278 atoms): 1,064 to 1,774 s each on 16 vCPUs (AMD EPYC).", "r²SCAN relaxation of the stack in the DFT code, 10 runs (374 atoms): 166 to 396 s each on 16 vCPUs (AMD EPYC, Intel Xeon)."]}